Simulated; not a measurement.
{"formula": "Ti6NbIr5", "space_group": "Cmmm", "property": "plasma frequency and Fermi velocity", "method": {"name": "r²SCAN", "program": "The DFT code and BoltzTraP2 26.3.1", "known_error": "In our tests on 28 metals, its plasma frequencies missed the measured ones by 13% in the median and were mostly too high, most of all in the magnets Fe and FeSn, at 1.7 and 2.6 times the measured."}, "notes": ["BoltzTraP2 interpolated the bands from 478 irreducible k-points. The sums over the Fermi surface are at 300 K, without spin–orbit coupling. The plasma frequency is Drude's, unscreened. All electrons are taken to have one mean free path λ, which isn't calculated. Correlations that make electrons heavier are left out."], "caution": "The crystal's structure or ground state is in some doubt; see the notes after the results.", "values": {"plasma_frequency_eV": 4.1, "rms_fermi_velocity_1e5_m_per_s": 4.56, "resistivity_times_mean_free_path_1e-16_ohm_m2": 13.8, "lowest_plasma_frequency_eV": 3.25, "highest_plasma_frequency_eV": 5.32, "resistivity_times_mean_free_path_along_best_axis_1e-16_ohm_m2": 8.21, "resistivity_times_mean_free_path_along_worst_axis_1e-16_ohm_m2": 22.3}, "structure": {"cell": {"a": 4.331, "b": 12.996, "c": 6.433}, "sites": [["Ti", "4k", 0, 0, 0.2478], ["Ti", "8n", 0, 0.3333, 0.2471], ["Nb", "2b", 0.5, 0, 0], ["Ir", "2c", 0.5, 0, 0.5], ["Ir", "4i", 0, 0.1696, 0], ["Ir", "4j", 0, 0.1671, 0.5]], "relaxed_in": "r²SCAN", "starting_structure": "a calculated one from the Alexandria database"}, "ground_state": {"method": "r²SCAN", "program": "dft", "energy_above_hull_meV_per_atom": 10, "magnetic_order": "none"}, "notes_on_the_results": {"notes": ["The plasma frequency is 5.32 eV along c, 3.42 along a and 3.25 along b, with a root mean square of 4.10. On their own k-mesh, these sums have 0.47 states per eV and atom at the Fermi level.", "The resistivity times λ is 8.21 × 10⁻¹⁶ Ω m² along c, 20.0 along a and 22.3 along b, with a harmonic mean of 13.8.", "The remaining notes are on the crystal's structure and ground state.", "The crystal lies 10 meV per atom above another structure of this formula, one built by analogy with a form of Ti₆NbRh₅, in space group Immm."]}, "run_times": {"this_property": ["r²SCAN single point with band energies, 5 runs (12 atoms, 240 k-points): from 14 s (bands at 192 k-points) to 20 s (bands at 478 k-points) on 16 vCPUs (AMD EPYC), summing to 82 s.", "BoltzTraP2, band interpolation and Boltzmann transport, 3 runs (12 atoms): from 4 s (9 bands, 88 irreducible k-points) to 6 s (9 bands, 478 irreducible k-points) on 4 vCPUs, summing to 14 s.", "Together these used 23 vCPU-minutes."]}}